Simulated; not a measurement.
{"material": "amorphous SiO₂/largely crystalline HfO₂ with an oxide layer of 50% Ga and 50% Sc", "family": "dipole layers between amorphous silica and largely crystalline hafnia", "design": {"dopant": "Ga", "codopant": "Sc", "share": 50}, "added_cations_1e14_per_cm2": {"Ga": 3.63, "Sc": 3.63}, "method": "Learned potentials made this structure. NEP89 quenched the two films, and PET-MAD relaxed them, and then, with every mass set to 25 u, melted the middle of the stack at 5000 K, held it at 3200 K for 4.5 ps, cooled it to 1400 K in 9 ps and then to 100 K, and relaxed it. r²SCAN at 500 eV (PAW, Γ point, dipole correction) then relaxed it for up to 12 steps, towards 0.12 eV/Å. Atoms tagged 0 stayed where the potentials put them, and those tagged 2 moved as one body. The undoped stacks' and crystalline oxides' values were calculated beforehand in the DFT code, with the same PAW files. A threshold shift is the vacuum step of a blank, which is the same stack with a layer of HfO₂, less this stack's.", "check_against_measurements": "This method missed its check: for six elements, differences between mean shifts were 0.32 V off, where 0.25 was allowed and predicting no change gives 0.44. That supports a large change's direction, and not its size. The other quantities are unchecked. No measured shift was compared for Ga. Measured with Sc alone, in other stacks: −0.05 V for a whole film of its oxide, with fixed charge taken out (Adachi et al., ECS Transactions 11(4), 157, 2007).", "limits": "There is no silicon channel, gate metal or fixed charge, and the layer was put at the interface by hand. The potentials have no explicit long-range electrostatics. PET-MAD's energies favour large dipoles more than r²SCAN's do, so it probably exaggerates differences between layers. The slab's free faces can set its gap. The melt's height is fixed by an assumed volume for each oxide, which the added thickness mostly repeats.", "note": "This is one small glass. Its step scatters from glass to glass by 0.6 to 1.2 V, depending on the layer, so only the mean of many is a prediction. A state's shares are as the DFT code divides it among the atoms, and another division would give other shares.", "zero_of_the_shifts": "The blank only adds HfO₂ to HfO₂, which should shift nothing, yet its vacuum step lies 0.26 ± 0.05 V from that of the stack with no layer, for an unknown cause. So the zero of these shifts is unsure by about that much, and those from the blank were mostly more negative than the measured ones. This layer's mean shift is negative from the blank and positive from the stack with no layer, so the calculation doesn't show which way it moves a threshold.", "threshold_shift_of_all_cells_V": {"mean": -0.052, "standard_error": 0.061, "cells": 126, "mean_from_the_stack_with_no_layer": 0.207}, "r2SCAN": {"vacuum_step_hafnia_less_silica_eV": -2.107, "slab_gap_eV": 4.131, "highest_filled_state_shares": {"O": 0.96, "Si": 0.03, "Hf": 0.0, "Ga": 0.01, "Sc": 0.0}, "lowest_empty_state_shares": {"O": 0.43, "Si": 0.0, "Hf": 0.5, "Ga": 0.04, "Sc": 0.03}, "threshold_shift_V": 0.583, "largest_force_left_eV_per_angstrom": 0.035, "dopants": {"Ga": {"effective_coordination_number": 3.83, "oxygen_bond_angstrom": 1.861, "share_of_its_oxygens_on_Si": 0.47, "share_of_its_oxygens_on_Hf": 0.6}, "Sc": {"effective_coordination_number": 5.11, "oxygen_bond_angstrom": 2.091, "share_of_its_oxygens_on_Si": 0.26, "share_of_its_oxygens_on_Hf": 0.79}}, "Si_O_Si_bridges": 39, "oxygens_on_one_Si": 18, "O_O_bonds": 0}, "structure_from_the_learned_potentials": {"cell_angstrom": [10.5, 10.5, 29.0], "elements": "O Si Si O O O Si O O O O Si O Si Si O Si Si O O O Si Si O O O O O O O O O Si O O O Si Si O O O Si O O O O Si O Si O Si O O O O Si O O Si Si O O Si Si O O Si O Si O O O Hf O O Hf O O Hf O O O Hf Hf Hf O O Hf O O Hf O O Hf O O O Hf O O O O O O Hf Hf O O O O O O O O O O O Hf Hf O O O O O O Hf Hf O O Hf O O Hf Hf Hf O O O O Hf O Hf Hf Hf Ga Sc O Ga O O Ga Sc O O O O Ga O O Sc O O Sc O", "tags": "11011110011110101111101110110111100101000000001100000110011111001001000012212211222112212211122211111112211121121222122111212212221122222111122111111111111111111111", "positions_angstrom": [[1.661, 2.534, 9.575], [1.858, 8.252, 9.54], [0.545, 3.571, 8.971], [2.623, 0.887, 11.42], [0.022, 4.49, 10.184], [6.206, 4.359, 12.554], [0.189, 7.453, 18.769], [4.433, 6.752, 5.384], [5.133, 9.379, 5.88], [9.814, 0.736, 10.557], [4.863, 5.515, 9.61], [9.707, 5.668, 10.97], [9.759, 9.589, 12.543], [8.955, 9.348, 7.02], [5.488, 0.253, 12.499], [5.259, 4.156, 5.44], [2.274, 2.66, 15.582], [6.112, 5.461, 13.793], [4.268, 9.713, 12.649], [4.344, 1.931, 9.602], [2.206, 9.016, 17.755], [8.358, 6.497, 8.274], [2.9, 9.812, 11.777], [5.533, 8.33, 18.053], [3.34, 3.436, 11.482], [4.256, 7.725, 7.821], [8.934, 6.51, 9.789], [2.645, 3.395, 14.197], [6.817, 6.023, 8.198], [0.95, 1.73, 15.616], [2.044, 0.964, 17.975], [6.835, 10.049, 13.216], [5.67, 0.99, 9.451], [9.848, 2.943, 7.997], [9.446, 10.3, 8.234], [5.159, 1.688, 13.161], [4.066, 5.213, 5.818], [2.975, 2.212, 10.506], [5.896, 3.523, 7.85], [5.955, 1.586, 5.925], [10.474, 4.151, 5.707], [6.244, 3.152, 6.304], [1.408, 8.662, 8.057], [2.59, 8.597, 5.817], [10.284, 9.016, 6.095], [8.441, 7.936, 7.594], [7.471, 3.81, 11.648], [7.914, 2.349, 12.138], [6.064, 0.06, 6.538], [7.864, 3.404, 6.118], [1.165, 8.214, 6.524], [2.559, 4.74, 5.37], [1.379, 4.453, 7.873], [7.316, 1.326, 9.242], [3.003, 9.107, 10.299], [1.242, 4.994, 6.322], [0.971, 6.608, 6.353], [2.49, 6.733, 9.42], [9.841, 9.576, 10.945], [8.586, 0.369, 9.49], [8.314, 9.43, 10.307], [6.983, 4.008, 10.095], [9.262, 3.897, 6.782], [3.867, 6.323, 8.611], [5.765, 0.26, 10.891], [5.434, 0.229, 8.038], [4.122, 8.143, 6.223], [0.471, 8.621, 10.333], [6.134, 4.733, 8.911], [9.126, 5.378, 7.424], [7.634, 10.082, 6.381], [3.843, 5.244, 7.417], [2.018, 10.18, 19.522], [5.518, 7.64, 21.813], [5.517, 10.363, 21.62], [2.226, 10.284, 16.188], [9.018, 7.64, 21.812], [7.27, 5.154, 23.574], [9.069, 4.353, 19.57], [7.188, 0.902, 19.964], [9.02, 10.363, 21.62], [0.267, 2.713, 23.624], [9.018, 3.861, 23.201], [9.149, 0.09, 19.463], [3.561, 7.563, 18.199], [3.767, 5.154, 23.575], [9.016, 2.389, 21.812], [0.451, 7.878, 13.499], [3.767, 7.962, 23.626], [7.267, 2.712, 23.63], [7.482, 7.229, 18.288], [0.37, 0.895, 20.073], [7.13, 3.649, 19.693], [9.019, 9.11, 23.203], [0.268, 7.962, 23.626], [0.268, 10.405, 23.577], [5.382, 3.272, 17.855], [6.988, 2.172, 18.319], [8.949, 0.597, 14.976], [4.558, 4.969, 14.129], [5.624, 0.525, 17.817], [8.691, 5.232, 17.825], [6.186, 5.756, 17.648], [0.267, 5.155, 23.575], [2.018, 3.86, 23.201], [2.878, 5.416, 15.253], [3.797, 6.267, 19.787], [7.573, 9.039, 19.327], [7.268, 10.403, 23.577], [3.764, 9.018, 19.771], [3.904, 1.046, 19.874], [9.019, 5.114, 21.617], [9.022, 2.193, 18.642], [2.018, 10.363, 21.62], [5.518, 5.114, 21.618], [5.518, 2.389, 21.814], [7.246, 6.317, 19.983], [5.518, 3.861, 23.201], [7.267, 6.525, 22.101], [1.504, 6.488, 14.476], [3.752, 6.536, 16.544], [0.452, 3.753, 19.46], [2.018, 2.388, 21.812], [7.187, 5.143, 14.93], [3.768, 2.713, 23.627], [3.767, 1.274, 22.103], [3.721, 2.162, 18.176], [7.268, 7.962, 23.628], [2.017, 5.114, 21.618], [2.018, 9.11, 23.202], [0.759, 9.224, 15.297], [7.124, 8.827, 15.896], [0.267, 6.524, 22.1], [5.519, 9.11, 23.203], [0.266, 1.274, 22.101], [2.017, 7.64, 21.81], [3.768, 10.404, 23.578], [1.569, 6.651, 18.272], [9.489, 7.697, 17.683], [1.915, 4.985, 19.534], [10.409, 6.297, 19.936], [7.267, 1.274, 22.103], [3.767, 6.525, 22.1], [5.634, 9.869, 19.584], [7.24, 8.317, 14.038], [5.479, 4.844, 19.386], [0.009, 6.62, 11.977], [7.327, 4.639, 16.632], [3.419, 3.741, 19.344], [3.462, 1.656, 16.069], [5.588, 9.56, 16.529], [9.555, 1.756, 16.509], [9.022, 7.928, 14.355], [7.757, 2.816, 16.52], [1.844, 9.038, 12.688], [0.311, 8.894, 19.543], [4.217, 3.271, 13.042], [9.454, 10.498, 17.482], [3.984, 9.508, 15.783], [8.571, 0.72, 13.063], [6.174, 7.019, 13.403], [2.282, 3.936, 16.628], [9.348, 9.21, 15.925], [8.627, 4.902, 11.905]]}, "structure_after_r2SCAN": {"cell_angstrom": [10.5, 10.5, 29.0], "elements": "O Si Si O O O Si O O O O Si O Si Si O Si Si O O O Si Si O O O O O O O O O Si O O O Si Si O O O Si O O O O Si O Si O Si O O O O Si O O Si Si O O Si Si O O Si O Si O O O Hf O O Hf O O Hf O O O Hf Hf Hf O O Hf O O Hf O O Hf O O O Hf O O O O O O Hf Hf O O O O O O O O O O O Hf Hf O O O O O O Hf Hf O O Hf O O Hf Hf Hf O O O O Hf O Hf Hf Hf Ga Sc O Ga O O Ga Sc O O O O Ga O O Sc O O Sc O", "tags": "11011110011110101111101110110111100101000000001100000110011111001001000012212211222112212211122211111112211121121222122111212212221122222111122111111111111111111111", "positions_angstrom": [[1.626, 2.489, 9.544], [1.823, 8.218, 9.536], [0.545, 3.571, 8.971], [2.568, 0.86, 11.412], [0.006, 4.457, 10.196], [6.12, 4.289, 12.523], [-0.129, 7.23, 18.691], [4.433, 6.752, 5.384], [5.133, 9.379, 5.88], [9.744, 0.678, 10.596], [4.861, 5.514, 9.611], [9.658, 5.617, 10.965], [9.643, 9.491, 12.517], [8.955, 9.348, 7.02], [5.393, 0.207, 12.472], [5.259, 4.156, 5.44], [2.018, 2.521, 15.511], [5.925, 5.408, 13.713], [4.182, 9.664, 12.646], [4.312, 1.912, 9.599], [1.948, 8.837, 17.673], [8.358, 6.497, 8.274], [2.805, 9.782, 11.794], [5.247, 8.101, 17.96], [3.258, 3.411, 11.449], [4.256, 7.725, 7.821], [8.908, 6.484, 9.795], [2.483, 3.248, 14.147], [6.817, 6.023, 8.198], [0.69, 1.596, 15.528], [1.712, 0.775, 17.902], [6.734, 9.986, 13.162], [5.642, 0.977, 9.453], [9.848, 2.943, 7.997], [9.446, 10.3, 8.234], [5.062, 1.635, 13.145], [4.066, 5.213, 5.818], [2.927, 2.173, 10.48], [5.896, 3.523, 7.85], [5.955, 1.586, 5.925], [10.474, 4.151, 5.707], [6.244, 3.152, 6.304], [1.408, 8.662, 8.057], [2.59, 8.597, 5.817], [10.284, 9.016, 6.095], [8.441, 7.936, 7.594], [7.414, 3.776, 11.644], [7.832, 2.305, 12.132], [6.064, 0.06, 6.538], [7.864, 3.404, 6.118], [1.165, 8.214, 6.524], [2.559, 4.74, 5.37], [1.379, 4.453, 7.873], [7.291, 1.314, 9.273], [2.94, 9.068, 10.331], [1.242, 4.994, 6.322], [0.971, 6.608, 6.353], [2.477, 6.712, 9.408], [9.771, 9.504, 10.922], [8.552, 0.339, 9.482], [8.257, 9.38, 10.25], [6.969, 3.987, 10.088], [9.262, 3.897, 6.782], [3.867, 6.323, 8.611], [5.701, 0.218, 10.876], [5.434, 0.229, 8.038], [4.122, 8.143, 6.223], [0.419, 8.572, 10.316], [6.134, 4.733, 8.911], [9.126, 5.378, 7.424], [7.634, 10.082, 6.381], [3.843, 5.244, 7.417], [1.714, 9.969, 19.434], [5.196, 7.381, 21.736], [5.195, 10.104, 21.543], [1.968, 10.118, 16.114], [8.696, 7.38, 21.735], [6.948, 4.894, 23.498], [8.745, 4.111, 19.501], [6.867, 0.675, 19.885], [8.698, 10.104, 21.544], [-0.055, 2.454, 23.548], [8.696, 3.602, 23.125], [8.832, -0.133, 19.383], [3.256, 7.353, 18.14], [3.445, 4.895, 23.498], [8.694, 2.13, 21.735], [0.31, 7.834, 13.472], [3.445, 7.703, 23.55], [6.945, 2.453, 23.553], [7.179, 6.986, 18.222], [0.054, 0.653, 19.998], [6.812, 3.413, 19.62], [8.697, 8.851, 23.126], [-0.054, 7.703, 23.549], [-0.054, 10.145, 23.5], [5.054, 3.041, 17.822], [6.671, 1.952, 18.227], [8.733, 0.445, 14.932], [4.377, 4.886, 14.041], [5.342, 0.291, 17.743], [8.384, 5.023, 17.776], [5.885, 5.516, 17.594], [-0.055, 4.895, 23.498], [1.696, 3.601, 23.124], [2.663, 5.263, 15.167], [3.476, 6.036, 19.723], [7.275, 8.8, 19.26], [6.946, 10.144, 23.5], [3.474, 8.787, 19.704], [3.573, 0.814, 19.802], [8.697, 4.854, 21.54], [8.7, 1.984, 18.577], [1.696, 10.103, 21.543], [5.196, 4.855, 21.542], [5.196, 2.13, 21.737], [6.93, 6.081, 19.916], [5.196, 3.601, 23.125], [6.945, 6.266, 22.024], [1.336, 6.409, 14.447], [3.518, 6.328, 16.503], [0.14, 3.536, 19.41], [1.696, 2.129, 21.735], [6.954, 5.158, 14.915], [3.446, 2.454, 23.551], [3.445, 1.014, 22.026], [3.386, 1.961, 18.127], [6.946, 7.702, 23.552], [1.695, 4.854, 21.542], [1.696, 8.85, 23.126], [0.482, 9.08, 15.271], [6.867, 8.669, 15.793], [-0.055, 6.265, 22.024], [5.197, 8.851, 23.126], [-0.056, 1.015, 22.025], [1.695, 7.381, 21.733], [3.446, 10.145, 23.501], [1.263, 6.462, 18.199], [9.175, 7.482, 17.606], [1.591, 4.772, 19.444], [10.083, 6.078, 19.856], [6.945, 1.015, 22.026], [3.445, 6.266, 22.024], [5.34, 9.633, 19.502], [7.056, 8.23, 13.919], [5.161, 4.609, 19.317], [-0.034, 6.575, 11.955], [7.043, 4.451, 16.544], [3.083, 3.522, 19.292], [3.184, 1.503, 16.029], [5.311, 9.332, 16.444], [9.296, 1.581, 16.455], [8.826, 7.808, 14.248], [7.451, 2.64, 16.446], [1.729, 9.056, 12.727], [0.018, 8.666, 19.455], [4.088, 3.188, 13.017], [9.181, 10.309, 17.42], [3.709, 9.342, 15.695], [8.476, 0.644, 13.0], [5.987, 6.949, 13.264], [1.981, 3.797, 16.551], [9.057, 9.025, 15.873], [8.585, 4.851, 11.913]]}, "run_times": ["melt and quench of 2 cells with the learned potential PET-MAD, 64 runs (164 atoms): 2,582 to 6,351 s each on 4 vCPUs (AMD EPYC, Intel Xeon).", "r²SCAN relaxation, 127 runs (164 atoms): 113 to 1,102 s each on 16 vCPUs (AMD EPYC, Intel Xeon).", "HSE06 single point, 4 runs (164 atoms): 692 to 893 s each on 16 vCPUs (AMD EPYC, Intel Xeon)."]}